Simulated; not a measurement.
{"title": "On Rh(111) with an adatom, one Rh atom takes 2 Cl and then 1 PMe₃", "sort": "ligands on a metal's adatom", "process": "A model of a step in thermal atomic layer etching. Materials and reagents are varied systematically, so this pair needn't be a known or workable etch.", "surface": "Rh(111) with an adatom. The reacting atom is the added Rh. It starts with 3 Rh as neighbours.", "notation": "Each energy is that of its equation's right side less the left, so it's negative where energy is released. What isn't in square brackets is a gas. PMe₃ is trimethylphosphine.", "series": [{"series": "On metals with an adatom, a metal atom takes 2 Cl and then 1 PMe₃", "what_changes": "the surface", "here": "Rh(111) with an adatom"}, {"series": "On a face-centred cubic metal's (111) face with an adatom, a metal atom takes 2 Cl and then 1 PMe₃", "what_changes": "the metal", "here": "Rh"}, {"series": "On Rh(111) with an adatom, one Rh atom takes 2 Cl and then one PMe₃ after another", "what_changes": "their number", "here": 1}], "method": {"slab": "The slab was cut from the crystal at r²SCAN+rVV10's lattice, with 3 atomic layers, of which the lowest is held at the bulk's places. One further atom sits where the crystal would go on. For this record DFT relaxed all but the 25 held atoms of the slab's 76 (Rh₇₆), in a periodic cell of 13.39 by 13.39 Å at 60° (1.55 nm²) that is 25 Å high.", "dft": "Plane-wave PAW DFT in our DFT code, with a cutoff of 570 eV (around which the plane waves fade out), a 3×3 mesh of k-points centred on Γ, Gaussian smearing of 0.1 eV and a dipole correction. Each gas is one molecule in a box, at the same cutoff. Structures were converged on r²SCAN+rVV10's own forces, to 0.03 eV/Å unless a doubt says otherwise, by our optimiser, in which a learned potential only chooses the next point. Each energy is then a single point with a search for lower electronic states, magnetic ones included. The values in rev-vdW-DF2 and RPBE are such single points on r²SCAN+rVV10's structures, and not those methods' own minima or saddles. RPBE has no dispersion term, so can put a state that dispersion binds, as it does a large adsorbed molecule, far too high.", "search": "Each changed surface was searched with the potential PET-MAD-S 1.6, learned from r²SCAN without spin, with D3(BJ) added, in 144 relaxations from random starts, short hot dynamics and ligands placed anew. The lowest forms were then annealed and ranked again by a second learned potential, for further starts. Only forms in which every ligand is whole and bonded to the reacting atom, and no other metal atom has moved by over 1.6 Å, were counted. Each ligand also had to be no more than 0.3 Å further from the adatom than from the terrace. Molecules' shapes and spins were searched with the learned potential OrbMol-v2. DFT relaxed the lowest one or few of each, and its own lowest is given. A lower form may exist.", "crystal": "The bulk crystal is Rh in the space group Fm-3m, relaxed in r²SCAN+rVV10, with a 21×21×21 mesh of k-points."}, "known_errors": ["This sort of step hasn't been checked against measurements on surfaces.", "A search with twice the effort and another seed led DFT to a form of one of the changed surfaces over 0.1 eV lower in 11 of 46 repeated cases (by up to 1.33 eV). Those repeats were made without any deeper search. On halides, slabs with 1.5 to 2.1 times the atoms changed 12 cases' energies by 0.076 eV on average (2.1% of their mean size), and by at most 0.22. VASP, on the same structures and where it found the same total moments, changed 26 cases' energies by 0.035 eV on average (1.3% of their mean size), and by at most 0.18. A finer k-mesh changed 24 cases' energies by 0.007 eV on average (0.2% of their mean size), and by at most 0.08.", "Molecules and crystals passed our check of the changes between like cases, against measured or tabulated enthalpies, which include the vibrations that these energies lack. r²SCAN+rVV10's mean errors, with their shares of the enthalpies' mean size, were 0.17 eV (5%) for 19 sublimations of halides, 0.10 eV (9%) for 13 gaseous dimers and adducts, 0.31 eV (33%) for 9 gas reactions that each exchange two to four F for Cl (half of it from InF₃ alone) and 0.33 eV (35%) for 4 reactions that form gaseous acetylacetonates. In the first two groups its values mostly lie above the enthalpies. On r²SCAN+rVV10's structures the four shares were 4, 8, 50 and 52% in HSE06-D3(BJ); 11, 10, 39 and 46% in rev-vdW-DF2; 43, 42, 41 and 53% in RPBE; 4, 5, 35 and 24% in ωB97M-V.", "Energies are electronic ones, extrapolated to no smearing, with no zero-point, thermal or entropy terms and no spin–orbit coupling. They hold for this slab and coverage, and the slab's size wasn't varied for this case.", "These are differences between minima. No barrier was calculated, nor any decomposition of the ligands, and each gas is the one written molecule, though some would condense or form larger ones."], "doubts": ["Some of these results are doubtful; see the notes after them."], "values": [{"quantity": "energy to take up the last ligand", "definition": "[the surface with 2 Cl on its Rh atom] + PMe₃ → [the surface with 2 Cl and 1 PMe₃ on its Rh atom]", "eV": {"r²SCAN+rVV10": -2.39, "rev-vdW-DF2": -2.09, "RPBE": -1.2}, "agreement": "The 2 methods with dispersion agree on the sign, and span 0.30 eV, or 13% of r²SCAN+rVV10's value. RPBE, without dispersion, has the same sign as r²SCAN+rVV10."}, {"quantity": "energy for the atom to leave with its ligands", "definition": "[the surface with 2 Cl and 1 PMe₃ on its Rh atom] → [the surface without its Rh atom] + RhCl₂(PMe₃)", "eV": {"r²SCAN+rVV10": 4.05, "rev-vdW-DF2": 3.68, "RPBE": 1.84}, "agreement": "The 2 methods with dispersion agree on the sign, and span 0.37 eV, or 9% of r²SCAN+rVV10's value. RPBE, without dispersion, has the same sign as r²SCAN+rVV10."}, {"quantity": "energy of the whole removal from this site", "definition": "[the starting surface] + 2 HCl + PMe₃ → [the surface without its Rh atom] + RhCl₂(PMe₃) + H₂", "eV": {"r²SCAN+rVV10": -1.62, "rev-vdW-DF2": -1.38, "RPBE": -1.25}, "agreement": "The 2 methods with dispersion agree on the sign, and span 0.24 eV, or 15% of r²SCAN+rVV10's value. RPBE, without dispersion, has the same sign as r²SCAN+rVV10."}, {"quantity": "energy of the whole removal from the bulk crystal", "definition": "[one Rh atom's share of the bulk crystal] + 2 HCl + PMe₃ → RhCl₂(PMe₃) + H₂", "eV": {"r²SCAN+rVV10": -0.03, "rev-vdW-DF2": 0.24, "RPBE": 0.05}, "agreement": "The 2 methods with dispersion lie on both sides of zero, and span 0.27 eV."}], "notes": ["In the search for the surface with 2 Cl and 1 PMe₃ on its Rh atom, the learned potential met a form 0.56 eV below its own lowest, in which a ligand broke up or bonded to another atom than a metal's, and which DFT didn't calculate. That form was passed over, so the state may be metastable.", "In rev-vdW-DF2 the atoms' moments differ much from r²SCAN+rVV10's in the starting surface, the surface with 2 Cl on its Rh atom and the surface with 2 Cl and 1 PMe₃ on its Rh atom.", "In RPBE the atoms' moments differ much from r²SCAN+rVV10's in the starting surface, the surface with 2 Cl on its Rh atom and the surface with 2 Cl and 1 PMe₃ on its Rh atom."], "states": {"about": "All of these are r²SCAN+rVV10's, unless a key names another method. An atom's number is its place in the cell, and a bonded neighbour is any atom within about 1.3 times the sum of the covalent radii. Atoms' moments are Hirshfeld's. Where a molecule has no bound empty level, its LUMO is a state of its box. A d band's centre is taken from 10 eV below the Fermi level to 5 eV above. The dipole is the whole cell's, and is positive where its positive end is on top. Numbers differ from state to state. Positions are those of the reacting atom, its ligands and their bonded neighbours, or of the atoms around a vacancy, with the vacuum along +z.", "each": [{"state": "the starting surface", "formula": "Rh₇₆", "bonded_neighbours_Å": {"Rh76": "Rh63 2.48, Rh64 2.48, Rh68 2.48"}, "bonds_that_tie_it_to_the_surface_Å": {"Rh76": [2.48, 2.48, 2.48]}, "bader_charges_e": {"Rh76": 0.04}, "moments_muB": {"cell": 1.03, "Rh76": 1.15}, "work_function_eV": 4.85, "d_band_centres_from_the_fermi_level_eV": {"Rh76": -1.54}, "cell's_moment_by_method_muB": {"r²SCAN+rVV10": 1.0, "rev-vdW-DF2": 0.0, "RPBE": 0.5}, "dipole_e_Å": 0.24, "positions_Å": "Rh63 8.00 4.62 10.31; Rh64 10.75 4.62 10.31; Rh68 9.38 7.00 10.31; Rh76 9.37 5.41 12.22"}, {"state": "the surface with 2 Cl on its Rh atom", "formula": "Rh₇₆Cl₂", "other_starts_relaxed_by_dft_lie_higher_by_eV": [0.0, 0.02], "bonded_neighbours_Å": {"Rh76": "Cl78 2.30, Cl77 2.31, Rh68 2.47, Rh64 2.70, Rh63 2.71"}, "bonds_that_tie_it_to_the_surface_Å": {"Rh76": [2.47, 2.7, 2.71]}, "ligands'_bonds_to_metal_atoms_Å": ["Cl: Cl77–Rh67 2.43, Cl77–Rh76 2.31", "Cl: Cl78–Rh69 2.42, Cl78–Rh76 2.30"], "rise_from_its_starting_place_Å": 0.15, "bader_charges_e": {"Rh76": 0.29, "Cl77": -0.45, "Cl78": -0.45, "sum over the ligands": -0.89}, "moments_muB": {"cell": -0.06, "Rh76": 0.18, "Cl77": 0.02, "Cl78": 0.02}, "work_function_eV": 5.1, "d_band_centres_from_the_fermi_level_eV": {"Rh76": -1.52}, "dipole_e_Å": 0.03}, {"state": "the surface with 2 Cl and 1 PMe₃ on its Rh atom", "formula": "Rh₇₆PC₃H₉Cl₂", "other_starts_relaxed_by_dft_lie_higher_by_eV": [0.0, 0.01, 0.01], "bonded_neighbours_Å": {"Rh76": "P78 2.21, Cl91 2.32, Cl77 2.32, Rh63 2.55, Rh68 2.87"}, "bonds_that_tie_it_to_the_surface_Å": {"Rh76": [2.55, 2.87]}, "ligands'_bonds_to_metal_atoms_Å": ["Cl: Cl77–Rh64 2.37, Cl77–Rh76 2.32", "PMe₃: P78–Rh76 2.21", "Cl: Cl91–Rh67 2.36, Cl91–Rh76 2.32"], "rise_from_its_starting_place_Å": 0.41, "bader_charges_e": {"Rh76": 0.26, "Cl77": -0.47, "P78": 2.01, "Cl91": -0.46, "sum over the ligands": -0.47}, "moments_muB": {"cell": 0.33, "Rh76": -0.03, "Cl77": -0.01, "P78": 0.01, "Cl91": -0.01}, "work_function_eV": 4.15, "d_band_centres_from_the_fermi_level_eV": {"Rh76": -1.86}, "cell's_moment_by_method_muB": {"r²SCAN+rVV10": 0.3, "rev-vdW-DF2": 0.0, "RPBE": 0.0}, "dipole_e_Å": 0.84, "positions_Å": "Rh63 8.02 4.62 10.30; Rh64 10.75 4.64 10.32; Rh67 6.68 6.98 10.33; Rh68 9.39 6.98 10.31; Rh76 8.59 5.50 12.63; Cl77 10.68 4.50 12.68; P78 7.71 4.01 14.00; C79 5.91 3.80 13.91; C80 8.02 4.43 15.75; C81 8.34 2.32 13.84; H82 5.41 4.75 14.11; H83 5.59 3.04 14.63; H84 5.64 3.48 12.90; H85 7.59 5.40 15.97; H86 7.57 3.68 16.41; H87 9.09 4.47 15.93; H88 8.11 1.94 12.84; H89 9.42 2.30 13.98; H90 7.86 1.67 14.58; Cl91 6.72 6.85 12.68"}, {"state": "PMe₃", "formula": "PC₃H₉", "bader_charges_e": {"P1": 1.6}}, {"state": "the surface without its Rh atom", "formula": "Rh₇₅", "work_function_eV": 5.12, "dipole_e_Å": 0.0}, {"state": "RhCl₂(PMe₃)", "formula": "RhPC₃H₉Cl₂", "bonded_neighbours_Å": {"Rh1": "P4 2.14, Cl2 2.24, Cl3 2.25"}, "bader_charges_e": {"Rh1": 0.41, "Cl2": -0.53, "Cl3": -0.54, "P4": 2.15}, "moments_muB": {"molecule": 1.0, "Rh1": 0.78, "Cl2": 0.13, "Cl3": 0.11}, "homo_lumo_gap_eV": {"r²SCAN+rVV10": 1.31}, "positions_Å": "Rh1 7.42 8.73 10.25; Cl2 8.35 7.31 11.70; Cl3 6.21 10.23 9.08; P4 8.79 8.44 8.62; C5 9.63 9.97 8.12; C6 10.13 7.26 8.91; C7 7.98 7.85 7.12; H8 10.21 10.36 8.96; H9 10.29 9.77 7.28; H10 8.88 10.71 7.85; H11 9.72 6.28 9.14; H12 10.73 7.59 9.76; H13 10.76 7.20 8.01; H14 8.71 7.74 6.31; H15 7.51 6.89 7.31; H16 7.21 8.56 6.82"}, {"state": "HCl", "formula": "HCl", "bonded_neighbours_Å": {"H1": "Cl2 1.28"}, "bader_charges_e": {"H1": 0.29, "Cl2": -0.29}}, {"state": "H₂", "formula": "H₂", "bonded_neighbours_Å": {"H1": "H2 0.74"}, "bader_charges_e": {"H1": 0.0, "H2": 0.0}}]}, "notes_on_the_results": {"doubts": ["r²SCAN makes this metal's bare face weakly magnetic, where RPBE doesn't, so its energies can include a change of that magnetism.", "The program warned of the electronic state or energy of the surface with 2 Cl on its Rh atom (unconfirmed state).", "The program warned of the electronic state or energy of the surface with 2 Cl and 1 PMe₃ on its Rh atom (unconfirmed state)."]}, "run_times": ["r²SCAN+rVV10 relaxation in our DFT code, with the learned potential PET-MAD choosing the steps, 8 runs (76 to 91 atoms): 5,455 to 13,517 s each on 32 vCPUs (AMD EPYC, Intel Xeon).", "r²SCAN+rVV10 single point in our DFT code, with a search for lower electronic states, 8 runs (76 to 91 atoms): 2,506 to 8,118 s each on 32 vCPUs (AMD EPYC, Intel Xeon).", "rev-vdW-DF2 single point in our DFT code, with a search for lower electronic states, 3 runs (76 to 91 atoms): 386 to 928 s each on 32 vCPUs (AMD EPYC 9755, Intel Xeon).", "RPBE single point in our DFT code, with a search for lower electronic states, 3 runs (76 to 91 atoms): 288 to 769 s each on 32 vCPUs (AMD EPYC, AMD EPYC 9755, Intel Xeon).", "search for low forms with the learned potential PET-MAD and D3(BJ), 4 runs (75 to 91 atoms): 1,106 to 1,741 s each on 16 vCPUs (AMD EPYC).", "anneals by molecular dynamics, and relaxations with a learned potential, and not DFT, 3 runs (75 to 91 atoms): 72 to 125 s each on one shared H100.", "search for a molecule's low forms with the learned potential OrbMol-v2, 4 runs (2 to 16 atoms): 9 to 38 s each on 8 vCPUs (AMD EPYC, Intel Xeon).", "r²SCAN+rVV10 relaxation of a molecule in our DFT code, with the learned potential OrbMol-v2 choosing the steps, 4 runs (2 to 16 atoms): 10 to 171 s each on 16 vCPUs (AMD EPYC).", "r²SCAN+rVV10 single point of a molecule in our DFT code, with a search for lower electronic states, 3 runs (2 to 13 atoms): 37 to 38 s each on 8 vCPUs (AMD EPYC).", "rev-vdW-DF2 single point of a molecule in our DFT code, with a search for lower electronic states, 3 runs (2 to 13 atoms): 16 to 22 s each on 8 vCPUs (AMD EPYC).", "RPBE single point of a molecule in our DFT code, with a search for lower electronic states, 3 runs (2 to 13 atoms): 8 to 13 s each on 8 vCPUs (AMD EPYC).", "r²SCAN+rVV10 relaxation in our DFT code, with the learned potential PET-MAD choosing the steps (75 atoms): 273 s on 16 vCPUs (AMD EPYC).", "r²SCAN+rVV10 single point in our DFT code, with a search for lower electronic states (75 atoms): 2,600 s on 16 vCPUs (AMD EPYC).", "rev-vdW-DF2 single point in our DFT code, with a search for lower electronic states (75 atoms): 638 s on 16 vCPUs (AMD EPYC).", "RPBE single point in our DFT code, with a search for lower electronic states (75 atoms): 964 s on 16 vCPUs (Intel Xeon).", "r²SCAN+rVV10 single point of a molecule in our DFT code, with a search for lower electronic states (16 atoms): 152 s on 16 vCPUs (AMD EPYC).", "rev-vdW-DF2 single point of a molecule in our DFT code, with a search for lower electronic states (16 atoms): 63 s on 16 vCPUs (AMD EPYC).", "RPBE single point of a molecule in our DFT code, with a search for lower electronic states (16 atoms): 37 s on 16 vCPUs (AMD EPYC).", "r²SCAN+rVV10 single point of the bulk crystal in our DFT code, with a search for lower electronic states (1 atoms): 11 s on 16 vCPUs (Intel Xeon).", "rev-vdW-DF2 single point of the bulk crystal in our DFT code, with a search for lower electronic states (1 atoms): 6 s on 16 vCPUs (AMD EPYC).", "RPBE single point of the bulk crystal in our DFT code, with a search for lower electronic states (1 atoms): 6 s on 16 vCPUs (AMD EPYC)."]}